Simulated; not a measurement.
{"formula": "NaCoGaF6", "space_group": "P-31c", "property": "effective masses", "method": {"name": "r²SCAN+U without spin–orbit coupling or phonons, as the bare bands' conductivity masses, averaged over each edge's carriers at 300 K", "program": "The DFT code and BoltzTraP2 26.3.1"}, "notes": ["A carrier's mass is the harmonic mean over directions.", "The distance to the next band is the least at one k-point, among the states within 0.1 eV of the edge.", "A density-of-states mass is that of one band with both spins which would hold as many carriers.", "The moments are held in their order, which a real crystal may have lost at 300 K. Another order, even of nearly the same energy, can halve or double a heavy mass.", "Values are capped at 50 mₑ. A heavier mass is only rough, and the interpolation's noise can make it far too light.", "These masses can depend strongly on the U, and with the same U two codes differed by a quarter in one of our tests. Real carriers in such a crystal may hop as small polarons, which are left out.", "The remaining notes are on the crystal's structure and ground state.", "In our tests on five chlorides and bromides, the gap in r²SCAN with a U was up to 1.5 eV too narrow. We have tested no fluoride, whose gap may be several eV too narrow.", "r²SCAN+U can choose the wrong magnetic order, or give one to a crystal that really has none."], "caution": "Some of these results are doubtful; see the notes after them.", "values": {"electron_mass_mₑ": 14, "electron_masses_by_direction_mₑ": {"in the ab plane": 9.8, "along c": "over 50"}, "electron_density_of_states_mass_mₑ": 5.4, "effective_density_of_conduction_states_at_300_K_per_cm3": 3.2e+20, "conduction_bottom_at": "Γ", "distance_to_the_next_conduction_band_of_its_spin_eV": 0.0, "distance_to_the_conduction_bottom_of_the_other_spin_eV": 0.45, "hole_mass_mₑ": "over 50", "hole_masses_by_direction_mₑ": {"in the ab plane": "over 50", "along c": "over 50"}, "hole_density_of_states_mass_mₑ": 29, "effective_density_of_valence_states_at_300_K_per_cm3": 3.9e+21, "valence_top_at": "M", "distance_to_the_next_valence_band_of_its_spin_eV": 0.0, "distance_to_the_valence_top_of_the_other_spin_eV": 0.88}, "structure": {"cell": {"a": 5.223, "c": 9.544}, "sites": [["Na", "2b", 0, 0, 0], ["Co", "2c", "1/3", "2/3", 0.25], ["Ga", "2d", "2/3", "1/3", 0.25], ["F", "12i", 0.0215, 0.3699, 0.6413]], "relaxed_in": "r²SCAN+U (U = 2.3 eV on Co)", "starting_structure": "a calculated one from the Alexandria database"}, "ground_state": {"method": "r²SCAN+U", "program": "dft", "energy_above_hull_meV_per_atom": 4, "magnetic_order": "ferromagnetic", "kind_of_order_is_decided_in_this_method": false}, "notes_on_the_results": {"notes": ["Electrons, whose edge lies at Γ: 9.75 mₑ in the ab plane and 120 along c, with a harmonic mean of 14.0. Their density-of-states mass, that of one band with both spins which would hold as many carriers as all their valleys do, is 5.43 mₑ. At the edge's own wavevector, the next band of its spin lies 0.03 eV higher. Among the states within 0.1 eV of the edge, that vertical distance falls to zero. The other spin's edge lies about 0.45 eV higher.", "Holes, whose edge lies at M: 60 mₑ in the ab plane and 730 along c, with a harmonic mean of 87. Their density-of-states mass, that of one band with both spins which would hold as many carriers as all their valleys do, is 29.1 mₑ. At the edge's own wavevector, the next band of its spin lies 0.01 eV lower. Among the states within 0.1 eV of the edge, that vertical distance falls to zero. The other spin's edge lies about 0.88 eV lower.", "The remaining notes are on the crystal's structure and ground state.", "The magnetic order is undecided, since the lowest states are too close to rank with confidence."], "on_the_method": {"known_error": "We have no test on magnets or on bands as narrow as its electrons' and holes', whose masses depend strongly on the functional and the U, and whose real carriers often hop as small polarons."}}, "run_times": {"this_property": ["r²SCAN+U single point with band energies, 4 runs (18 atoms, 196 k-points, spin-polarised): from 19 s (bands at 40 k-points) to 83 s (bands at 320 k-points) on 16 vCPUs, summing to 2.5 min.", "BoltzTraP2, band interpolation and Boltzmann transport (18 atoms, 7 bands, 46 irreducible k-points): 7 s on 4 vCPUs (Intel Xeon).", "Together these used 40 vCPU-minutes."]}}